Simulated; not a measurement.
{"formula": "MgB2S4O16", "space_group": "C2/c", "property": "elastic stiffness", "method": {"name": "r²SCAN, from the stresses under strains of about 1% with the atoms relaxed, at 0 K", "program": "dft", "known_error": "In our tests of r²SCAN on semiconductors and insulators without moments, the bulk modulus was typically 6% from the measured one (167 crystals), and the shear modulus 4%, mostly too high (57)."}, "notes": ["The constants are the independent ones, in Voigt's notation, with x along a and y in the plane of a and b.", "The first three moduli are a polycrystal's, as Hill's means of Reuss's and Voigt's bounds, and they give the sound speeds and the Debye temperature. The hydrostatic bulk modulus is a single crystal's, in the limit of zero pressure. The minimum conductivity is Cahill's estimate of what vibrations alone would carry in the same solid fully disordered, at high temperature, and isn't the crystal's.", "An elastically stable crystal can still have unstable vibrations.", "The remaining notes are on the crystal's structure and ground state.", "The gap in r²SCAN is typically 20 to 30% too narrow, by our tests."], "values": {"bulk_modulus_GPa": 35.1, "shear_modulus_GPa": 26.8, "young_modulus_GPa": 64.1, "poisson_ratio": 0.2, "elastically_stable": true, "elastic_constants_GPa": {"C11": 99.2, "C12": 21.1, "C13": 18.6, "C22": 58.9, "C23": 19.9, "C33": 55.2, "C44": 23.1, "C55": 41.2, "C66": 27.2, "C15": -16.9, "C25": 0.4, "C35": -10.7, "C46": 4.2}, "density_g_per_cm3": 2.63, "hydrostatic_bulk_modulus_GPa": 33.3, "bulk_modulus_bounds_GPa": [33.3, 36.9], "shear_modulus_bounds_GPa": [25.1, 28.5], "universal_anisotropy_index": 0.81, "bulk_over_shear_modulus": 1.31, "young_moduli_along_x_y_z_GPa": [83.5, 48.4, 45.0], "linear_compressibilities_along_x_y_z_per_TPa": [6.44, 10.1, 13.5], "longitudinal_sound_speed_km_per_s": 5.2, "transverse_sound_speed_km_per_s": 3.19, "mean_sound_speed_km_per_s": 3.53, "debye_temperature_K": 461, "minimum_lattice_thermal_conductivity_W_per_m_K": 1.2}, "structure": {"cell": {"a": 17.484, "b": 5.355, "c": 14.377, "beta": 126.06}, "sites": [["Mg", "4e", 0, 0.0916, 0.25], ["B", "8f", 0.2321, 0.2264, 0.1254], ["S", "8f", 0.1312, 0.0764, 0.6657], ["S", "8f", 0.1347, 0.4165, 0.906], ["O", "8f", 0.0778, 0.291, 0.6038], ["O", "8f", 0.0793, 0.3606, 0.3728], ["O", "8f", 0.0839, 0.1844, 0.8684], ["O", "8f", 0.0919, 0.0897, 0.2071], ["O", "8f", 0.1503, 0.0761, 0.0912], ["O", "8f", 0.1955, 0.4442, 0.8626], ["O", "8f", 0.2048, 0.4193, 0.0368], ["O", "8f", 0.2334, 0.1432, 0.7682]], "relaxed_in": "r²SCAN", "starting_structure": "a calculated one from the Open Quantum Materials Database"}, "ground_state": {"method": "r²SCAN", "program": "dft", "energy_above_hull_meV_per_atom": 0, "magnetic_order": "none"}, "run_times": {"this_property": ["r²SCAN relaxation in a fixed cell for the elastic constants, 9 runs (46 atoms, 36 k-points): from 24 s (5 steps) to 1.9 min (7 steps) on 16 vCPUs, summing to 6.8 min."]}}